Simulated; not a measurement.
{"formula": "CoSeO4·H2O", "space_group": "C2/c", "property": "phonon spectrum", "method": {"name": "harmonic phonons by finite displacements in r²SCAN+U", "program": "The DFT code for the forces and phonopy 4.13 for the interpolation, with our own scripts for the force constants and sums", "known_error": "In our tests of r²SCAN on magnetic insulators, mostly with a U, the highest optical frequency at Γ, without any longitudinal shift, was typically 1% from the measured one and at worst 35% (17 crystals), and the entropy, which lacks the spins' part, up to 22% too low (4)."}, "notes": ["The force constants are from frozen waves at 6 distinct wavevectors, on a superlattice that is at least 10 Å across.", "The LO–TO splitting is from Born charges and ε∞ found by perturbation theory with PBEsol+U, on the crystal as relaxed in PBEsol+U, with a U of 3.32 eV on Co, so the longitudinal modes and the highest frequency are less sure than the rest.", "The optical frequencies at Γ are without the shift of the longitudinal modes.", "The sums over the modes are given whether or not the crystal survives to each temperature, and leave out anharmonicity, thermal expansion and the spins' part.", "An instability between the calculated wavevectors could be missed, as could a weak one to a uniform strain.", "The Debye temperature is that of a Debye spectrum with the same mean frequency, and can lie far from the usual one, which rests on the sound waves.", "Wavevectors q are in the reciprocal axes of the conventional cell. After ≡ comes the shortest equivalent one.", "The remaining notes are on the crystal's structure and ground state.", "In our tests on oxides, the gap in r²SCAN with a U missed measured ones by 0.5 eV on average, and was about as often too wide as too narrow.", "r²SCAN+U can choose the wrong magnetic order, or give one to a crystal that really has none."], "caution": "Some of these results are doubtful; see the notes after them.", "structure": {"cell": {"a": 7.064, "b": 8.055, "c": 7.563, "beta": 116.59}, "sites": [["Co", "4c", 0.25, 0.25, 0], ["H", "8f", 0.0792, 0.0473, 0.7013], ["Se", "4e", 0, 0.4133, 0.25], ["O", "4e", 0, 0.8801, 0.25], ["O", "8f", 0.0108, 0.2977, 0.0765], ["O", "8f", 0.2154, 0.4691, 0.8482]], "relaxed_in": "r²SCAN+U (U = 2.3 eV on Co)", "starting_structure": "a calculated one from the Materials Project"}, "values": {"has_imaginary_modes": false, "highest_frequency_cm-1": 3405, "optical_frequencies_at_gamma_cm-1": [51, 104, 108, 110, 113, 160, 162, 168, 170, 213, 218, 224, 225, 244, 249, 258, 260, 278, 310, 313, 316, 324, 327, 401, 403, 422, 431, 447, 455, 461, 465, 655, 666, 803, 806, 813, 816, 852, 867, 879, 882, 913, 923, 938, 949, 1599, 1612, 3311, 3325, 3327, 3332], "highest_longitudinal_frequency_at_gamma_cm-1": 3404, "frequencies_at_zone_boundary_cm-1": {"q = (0, 0, 1/2)": [49, 49, 80, 80, 94, 94, 113, 113, 150, 150, 172, 172, 203, 203, 244, 244, 249, 249, 260, 260, 292, 292, 316, 316, 328, 328, 409, 409, 432, 432, 454, 454, 460, 460, 667, 667, 808, 808, 820, 820, 858, 858, 890, 890, 924, 924, 959, 959, 1606, 1606, 3318, 3318, 3331, 3331], "q = (1/2, 1/2, 1/2)": [55, 69, 87, 89, 101, 114, 135, 141, 156, 160, 177, 182, 201, 207, 226, 229, 240, 253, 270, 285, 290, 303, 305, 311, 319, 330, 390, 410, 429, 436, 440, 449, 486, 495, 650, 671, 804, 813, 818, 829, 865, 867, 871, 911, 917, 925, 942, 952, 1606, 1610, 3312, 3317, 3350, 3359], "q = (1/2, 1/2, 0)": [56, 64, 81, 105, 119, 122, 130, 141, 141, 149, 170, 179, 205, 206, 232, 241, 243, 253, 260, 279, 297, 300, 305, 307, 322, 326, 398, 401, 427, 439, 442, 445, 486, 496, 656, 658, 806, 813, 819, 838, 856, 868, 886, 906, 916, 937, 939, 947, 1601, 1615, 3311, 3321, 3348, 3360], "q = (1, 0, 0) ≡ (0, 1, 0)": [80, 90, 95, 111, 117, 128, 128, 148, 161, 163, 163, 182, 188, 207, 215, 234, 254, 260, 270, 276, 297, 299, 303, 312, 323, 326, 405, 420, 426, 429, 442, 464, 465, 465, 655, 659, 806, 815, 820, 820, 873, 876, 882, 891, 915, 930, 933, 956, 1605, 1623, 3321, 3328, 3331, 3337], "q = (1, 0, 1/2)": [94, 94, 105, 105, 121, 121, 140, 140, 146, 146, 185, 185, 191, 191, 243, 243, 247, 247, 268, 268, 293, 293, 311, 311, 320, 320, 414, 414, 428, 428, 446, 446, 473, 473, 657, 657, 815, 815, 823, 823, 874, 874, 876, 876, 932, 932, 941, 941, 1614, 1614, 3326, 3326, 3332, 3332]}, "dispersion_cm-1": {"(ζ, 0, 0)": {"ζ = 0": [0, 0, 0, 51, 104, 108, 111, 113, 162, 165, 170, 173, 213, 218, 225, 228, 244, 249, 258, 270, 297, 310, 313, 316, 325, 327, 401, 403, 422, 431, 447, 455, 461, 505, 655, 667, 806, 813, 816, 852, 866, 867, 882, 887, 913, 938, 949, 950, 1599, 1612, 3311, 3325, 3332, 3381], "ζ = 1/2*": [62, 71, 93, 107, 116, 123, 128, 132, 139, 150, 174, 175, 202, 211, 222, 230, 244, 257, 272, 276, 296, 301, 308, 312, 324, 326, 395, 401, 418, 440, 440, 451, 482, 500, 656, 658, 807, 814, 818, 835, 870, 871, 886, 894, 912, 938, 940, 952, 1601, 1614, 3309, 3322, 3349, 3364], "ζ = 1": [80, 90, 95, 111, 117, 128, 128, 148, 161, 163, 163, 182, 188, 207, 215, 234, 254, 260, 270, 276, 297, 299, 303, 312, 323, 326, 405, 420, 426, 429, 442, 464, 465, 465, 655, 659, 806, 815, 820, 820, 873, 876, 882, 891, 915, 930, 933, 956, 1605, 1623, 3321, 3328, 3331, 3337]}, "(0, ζ, 0)": {"ζ = 0": [0, 0, 0, 51, 105, 108, 110, 113, 160, 162, 168, 172, 218, 224, 225, 239, 244, 249, 260, 261, 278, 310, 313, 323, 324, 331, 401, 403, 422, 434, 447, 455, 465, 482, 655, 666, 803, 806, 816, 831, 852, 879, 882, 895, 919, 923, 938, 949, 1599, 1615, 3311, 3327, 3332, 3342], "ζ = 1/2*": [36, 65, 91, 92, 106, 124, 130, 136, 148, 155, 159, 165, 209, 210, 231, 237, 256, 259, 266, 267, 281, 299, 313, 313, 324, 328, 403, 413, 424, 428, 452, 455, 465, 476, 654, 663, 804, 811, 818, 825, 862, 878, 887, 889, 916, 926, 940, 948, 1602, 1619, 3316, 3327, 3331, 3340], "ζ = 1": [80, 90, 95, 111, 117, 128, 128, 148, 161, 163, 163, 182, 188, 207, 215, 234, 254, 260, 270, 276, 297, 299, 303, 312, 323, 326, 405, 420, 426, 429, 442, 464, 465, 465, 655, 659, 806, 815, 820, 820, 873, 876, 882, 891, 915, 930, 933, 956, 1605, 1623, 3321, 3328, 3331, 3337]}, "(0, 0, ζ)": {"ζ = 0": [0, 0, 0, 51, 104, 108, 112, 113, 162, 167, 170, 182, 213, 218, 225, 235, 244, 249, 258, 260, 283, 310, 313, 316, 327, 332, 403, 422, 425, 431, 447, 455, 461, 465, 655, 678, 806, 813, 816, 816, 852, 867, 882, 901, 913, 938, 949, 953, 1599, 1612, 3311, 3325, 3330, 3332], "ζ = 1/4*": [32, 34, 56, 64, 96, 99, 115, 120, 150, 161, 173, 178, 203, 213, 235, 240, 246, 252, 255, 266, 278, 309, 312, 319, 323, 331, 403, 417, 428, 433, 449, 456, 460, 464, 659, 675, 806, 811, 818, 818, 853, 864, 884, 897, 916, 933, 954, 956, 1601, 1610, 3313, 3323, 3331, 3332], "ζ = 1/2": [49, 49, 80, 80, 94, 94, 113, 113, 150, 150, 172, 172, 203, 203, 244, 244, 249, 249, 260, 260, 292, 292, 316, 316, 328, 328, 409, 409, 432, 432, 454, 454, 460, 460, 667, 667, 808, 808, 820, 820, 858, 858, 890, 890, 924, 924, 959, 959, 1606, 1606, 3318, 3318, 3331, 3331]}}, "density_of_states": {"bin_width_cm-1": 200, "percent_of_modes": [23, 26, 14, 4, 22, 0, 0, 0, 4, 0, 0, 0, 0, 0, 0, 0, 7, 0]}, "mean_frequency_cm-1": 688, "mean_frequency_by_element_cm-1": {"Co": 201, "H": 1702, "Se": 339, "O": 449}, "debye_temperature_of_the_mean_frequency_K": 1319, "widest_gap_cm-1": 1686, "branch_groups": [{"branches": 26, "range_cm-1": [0, 332], "kinetic_energy_percent": {"O": 61, "Co": 22, "Se": 15}}, {"branches": 8, "range_cm-1": [390, 515], "kinetic_energy_percent": {"O": 82, "Se": 12}}, {"branches": 2, "range_cm-1": [650, 688], "kinetic_energy_percent": {"H": 82, "O": 17}}, {"branches": 12, "range_cm-1": [803, 966], "kinetic_energy_percent": {"O": 58, "H": 32, "Se": 10}}, {"branches": 2, "range_cm-1": [1599, 1623], "kinetic_energy_percent": {"H": 94}}, {"branches": 4, "range_cm-1": [3309, 3405], "kinetic_energy_percent": {"H": 94}}], "zero_point_energy_meV_per_atom": 127.9, "vibrational_free_energy_meV_per_atom": {"50 K": 128, "100 K": 126, "200 K": 118, "298 K": 104, "600 K": 32, "1000 K": -112}, "vibrational_entropy_J_per_K_mol_atoms": {"50 K": 1.2, "100 K": 4.3, "200 K": 10.9, "298 K": 16.4, "600 K": 29.0, "1000 K": 39.8}, "isochoric_heat_capacity_J_per_K_mol_atoms": {"50 K": 2.6, "100 K": 6.7, "200 K": 12.2, "298 K": 15.5, "600 K": 20.1, "1000 K": 22.2}, "isochoric_specific_heat_at_298_K_J_per_g_K": 0.634, "mean_on_site_force_constant_N_per_m": {"Co": 178, "H": 251, "Se": 932, "O": 324}, "rms_displacement_along_one_axis_at_298_K_Å": null, "rms_displacement_along_one_axis_at_0_K_Å": null, "rms_displacement_by_axis_at_298_K_Å": null}, "ground_state": {"method": "r²SCAN+U", "program": "dft", "energy_above_hull_meV_per_atom": 0, "magnetic_order": "antiferromagnetic"}, "notes_on_the_results": {"notes": ["No mode is imaginary at the wavevectors that were calculated. Between them the interpolation dips to 15i cm⁻¹ in a few modes, which is probably its own error. Calculated directly at q = (0, 1/4, 0), where it gave 14i, the lowest mode is 24 cm⁻¹.", "The zone's boundary is listed only where a wave doubles the cell. The softest mode there has 43% of its kinetic energy on O, 40% on Se and 16% on Co. O moves furthest.", "The displacements are unsettled and may be far off, and the sums at 50 to 200 K are less sure than the rest, since they rest on the longest waves, which the interpolation makes too soft.", "The forces are those of its calculated antiferromagnetic order at 0 K.", "The dispersion's lines are in the reciprocal axes of the conventional cell, and run from Γ up to the wave that doubles the primitive cell. A point with * is interpolated, which is least sure for the lowest branches, and can make a real mode imaginary. At ζ = 0 the longitudinal modes have their shift for that direction. Here the interpolation may well make the lowest modes too soft."]}, "run_times": {"this_property": ["r²SCAN+U single point, 150 runs (spin-polarised): from 31 s (36 atoms, 48 k-points) to 7.1 min (144 atoms, 16 k-points) on 16 vCPUs (AMD EPYC), summing to 4.5 h.", "PBEsol+U single point, 2 runs (36 atoms, 24 k-points, spin-polarised): 24 to 36 s each on 4 vCPUs (AMD EPYC).", "PBEsol+U single point (36 atoms, 120 k-points, spin-polarised): 21 s on 16 vCPUs (AMD EPYC).", "PBEsol+U search for the lowest filling of the orbitals (36 atoms, 8 k-points, spin-polarised, light settings): 2.6 min on 4 vCPUs (AMD EPYC).", "PBEsol+U relaxation (36 atoms, 24 k-points, spin-polarised, 7 steps): 16 s on 16 vCPUs (AMD EPYC).", "PBEsol+U single point with band energies, 3 runs (36 atoms, 120 k-points, spin-polarised): from 26 s (bands at 11 k-points) to 36 s (bands at 77 k-points) on 16 vCPUs (AMD EPYC), summing to 91 s.", "PBEsol+U DFPT permittivity and Born charges with their ground state (36 atoms, 48 k-points, further k-points of its own for the field's response, spin-polarised): 3.0 min on 16 vCPUs (AMD EPYC).", "phonopy, phonon spectrum and thermal properties from given force constants (18 atoms): 7 s on 4 vCPUs (AMD EPYC).", "phonopy, phonon density of states from given force constants (18 atoms): 4 s on 4 vCPUs (AMD EPYC).", "phonopy, phonon dispersion from given force constants (18 atoms): 2 s on 4 vCPUs (AMD EPYC).", "Together these used 74 vCPU-hours."]}}